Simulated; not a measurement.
{"formula": "NaSbBr4", "space_group": "C2/c", "property": "relaxed structure and formation energy", "method": {"name": "r²SCAN+rVV10", "program": "dft", "known_error": "On layered crystals in our tests, it missed measured formation enthalpies by 0.08 eV per atom and volumes by 1.9% on average. Its competing phases and elements may have used any of our builds. Put on one zero, their energies agreed within 0.13 meV per atom in nine of ten, but about one magnetic run in fifty ended in another state."}, "notes": ["The values with spin–orbit coupling rest on a further run, with no atom moved. All the others leave it out.", "The hull is built from a list of measured and predicted phases of these elements, in the same method. Most of those were relaxed by a learned potential and then loosely by DFT, which in a few left the potential's cell as it was.", "A label such as Br1 counts that element's sites, in the structure's order.", "The formation energy is relative to bcc Na, rhombohedral Sb and solid Br₂.", "Our list of phases has no other structure of this formula, so none was compared.", "The gap of a halide in r²SCAN+rVV10 is typically 25 to 35% too narrow, by our tests.", "With spin–orbit coupling a gap in r²SCAN+rVV10 is usually too narrow, so it needn't be nearer the real one than the gap without."], "structure": {"cell": {"a": 8.45, "b": 15.693, "c": 7.071, "beta": 125.51}, "sites": [["Na", "4e", 0, 0.0855, 0.25], ["Sb", "4e", 0, 0.5815, 0.25], ["Br", "8f", 0.206, 0.305, 0.7177], ["Br", "8f", 0.2362, 0.0597, 0.7614]], "relaxed_in": "r²SCAN+rVV10", "before_relaxation": {"source": "a calculated one from the Alexandria database", "space_group": "C2/c", "cell": {"a": 8.626, "b": 17.558, "c": 7.28, "beta": 125.57}, "sites": [["Na", "4e", 0, 0.0777, 0.25], ["Sb", "4e", 0, 0.5741, 0.25], ["Br", "8f", 0.2123, 0.323, 0.7338], ["Br", "8f", 0.2449, 0.0522, 0.7693]]}}, "values": {"formation_energy_eV_per_atom": -1.023, "energy_above_hull_meV_per_atom": 19, "cohesive_energy_eV_per_atom": 2.67, "band_gap_eV": 2.95, "gap_is_direct": true, "least_direct_gap_eV": 2.95, "density_g_per_cm3": 4.04, "volume_Å3_per_atom": 31.8, "magnetic_order": "none", "formation_energy_with_spin_orbit_eV_per_atom": -1.016, "band_gap_with_spin_orbit_eV": 2.82, "least_direct_gap_with_spin_orbit_eV": 2.83, "dimensions_of_bonding": 2, "is_polar": false, "nearest_neighbours_Å": {"Sb–Br": 2.59, "Na–Br": 2.92}, "neighbours": {"Na": "6 Br (2 at 2.92, 2 at 2.97 and 2 at 3.00 Å) [NaBr₆ octahedron, angles 81 to 108°]", "Sb": "6 Br (2 at 2.59, 2 at 2.84 and 2 at 3.18 Å)", "Br1": "1 Sb at 2.59 Å and 1 Na at 2.92 Å", "Br2": "2 Sb at 2.84 and 3.18 Å and 2 Na at 2.97 and 3.00 Å"}, "lowest_mixture_of_other_formulas": [{"formula": "SbBr3", "space_group": "Pnma", "share_of_atoms": 0.667, "formation_energy_eV_per_atom": -0.663, "structure_is_from": "the Materials Project"}, {"formula": "NaBr", "space_group": "Fm-3m", "share_of_atoms": 0.333, "formation_energy_eV_per_atom": -1.8, "structure_is_from": "the Materials Project"}], "energy_above_that_mixture_meV_per_atom": 19}, "notes_on_the_results": {"notes": ["DFT reaches this structure both by itself and after a learned potential has taken the relaxation's first steps. No distortion of lower symmetry was looked for, except any that an order of spins or orbitals brings, so the crystal may be unstable against one.", "Through its 6 Br, Na shares edges with 2 Na and 4 Sb, and corners with 2 Sb. Through its 6 Br, Sb shares edges with 4 Na and 2 Sb, and corners with 2 Na.", "The strongest bonds, judged by their lengths, form layers, and the shortest contact between those is Br–Br at 3.86 Å.", "No moments survive from a start with parallel spins.", "The band gap is direct, at a point near k = (0.25, 1, 0.09). Here k is in the reciprocal axes of the conventional cell."]}, "run_times": {"relaxation_and_ground_state": ["The learned potential PET-MAD, first guess at the structure, which DFT may not use (12 atoms): 20 s on 4 vCPUs (AMD EPYC).", "r²SCAN+rVV10 single point (12 atoms, 36 k-points, spin-polarised): 7 s on 16 vCPUs (AMD EPYC).", "r²SCAN+rVV10 single point, 2 runs (12 atoms): 8 s (16 k-points) and 16 s (24 k-points, spin-polarised) on 4 vCPUs (AMD EPYC).", "r²SCAN+rVV10 relaxation, 3 runs (12 atoms): from 8 s (120 k-points, 2 steps) to 15 s (16 k-points, 8 steps) on 16 vCPUs (AMD EPYC), summing to 34 s.", "r²SCAN+rVV10 relaxation (12 atoms, 16 k-points, 2 steps): 8 s on 4 vCPUs (AMD EPYC).", "r²SCAN+rVV10 single point with band energies, 3 runs (12 atoms, 36 k-points): from 6 s (bands at 30 k-points) to 10 s (bands at 55 k-points) on 16 vCPUs, summing to 23 s.", "r²SCAN+rVV10+SOC single point with band energies, 2 runs (12 atoms, 16 k-points): 8 s (bands at 13 k-points) and 13 s (with a search for the band edges over many further k-points) on 16 vCPUs (AMD EPYC).", "Together these used 26 vCPU-minutes."]}}